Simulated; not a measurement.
{"material": "Au(001) on CaTiO₃(100) (orthorhombic perovskite structure)", "family": "metal films on oxides and halides", "design": {"metal": "Au(001)", "substrate": "CaTiO3(100)"}, "interface": "Au(001) on CaTiO₃(100) (orthorhombic perovskite structure)", "metal_structure": "fcc", "model": "A clean film on a clean face, at 0 K. It is strained to a common cell with at least six of its atoms to a layer, and never to a smaller one or a multiple of that, even where the two lattices match, so it usually meets the face at many different sites. The work of adhesion is the work to part them, or twice the metal's surface energy if that is less. The contact angle follows from it by the Young–Dupré equation.", "method": "r²SCAN+rVV10 with PAW at 450 eV, in the DFT code. The learned potential PET-MAD searched for the face's reconstruction and the film's placing, and DFT relaxed the lowest that it found, with the ceramic's lower half held and the film's outer layers rigid. There is no dipole correction. Each material's crystal and surface energy, and an insulator's band edges, were calculated once beforehand, and aren't among this design's timed runs.", "check_against_measurements": {"summary": "The work of adhesion was compared with published wetting, mostly read at second hand (Harding 1970, Ogino 1973, Li 1992, Gladkikh 2015, and others). Nearly all is of liquid drops, whose works were divided by 0.78, the median ratio of the liquids' measured tensions to the calculated surface energies. On 46 pairs, changes were 0.73 J/m² off, against 0.84 for predicting none, but changes of substrate alone were no better than predicting none, and Fe, Co and Ni on silica came out about 1 J/m² too low. So the least change is supported only for a change of metal. A single contact angle, fitted to all pairs, does better, at 0.60. Pairs that reacted in the laboratory were left out, though some are allowed here, such as Ti on MgO. The angle was not scored, and the height and the barrier are unchecked. Three pairs that were found later, on Y₂O₃ and BaTiO₃, were missed by 0.4 to 0.6 J/m², and leave those figures nearly as they are. Only 16 of the listed crystals were compared, so the rest are unchecked, as are films of Sb, Bi and compounds.", "properties": {"work of adhesion": {"bar": "missed, with an error in a change of 0.73 J/m² where at most 0.45 was allowed, and 73% of signs right where 80% were needed", "least_change_taken_as_resolved": "0.8 J/m²"}}, "failed": {"a work of adhesion's change between two substrates": "an error in a change of 0.68 J/m², against a bar of 0.45 and 0.60 for predicting no change"}}, "known_limit": "The work to part is the strained film's, while the metal's surface energy is the unstrained one. The contact angle, the cap on the work of adhesion and any interface energy therefore mix the two, and may be biased where the strain changes the film's area by over 5%, as it does in this cell. The size of that bias wasn't calculated.", "warnings": ["A barrier below about 1 eV may be no barrier at all, since r²SCAN's Fermi level stops near its own conduction edge, which lies up to 0.8 eV below HSE06's.", "There is no Hubbard U, and no spin unless the metal is a magnet, so electrons that pass to the oxide's cations are poorly described."], "work_of_adhesion_J_per_m2": 0.82, "work_to_part_J_per_m2": 0.82, "work_to_part_before_sides_relax_J_per_m2": 0.92, "work_to_part_by_PET_MAD_J_per_m2": 0.42, "given_back_as_sides_relax_J_per_m2": {"film": 0.03, "ceramic": 0.07}, "contact_angle_degrees": 114, "metal_surface_energy_J_per_m2": 1.39, "ceramic_surface_energy_mean_of_both_faces_J_per_m2": 1.37, "first_layer_above_highest_ceramic_atom_angstrom": 2.11, "first_layer_to_nearest_ceramic_atom": {"Au–O": {"least_angstrom": 2.23, "mean_angstrom": 2.73, "film_atoms": 9, "film_atoms_near_the_least": 4, "near_means_within_angstrom": 0.35}, "Au–Ca": {"least_angstrom": 3.1, "mean_angstrom": 3.5, "film_atoms": 9, "film_atoms_near_the_least": 4, "near_means_within_angstrom": 0.35}, "Au–Ti": {"least_angstrom": 3.29, "mean_angstrom": 3.66, "film_atoms": 9, "film_atoms_near_the_least": 4, "near_means_within_angstrom": 0.35}}, "in_the_top_angstrom_of_a_cell_of_the_bare_face": "4 O, 1 Ca and 2 Ti", "area_angstrom2": 81.4, "film_principal_strains": [0.0694, 0.0062], "angle_as_laid_between_film_shortest_in_plane_bond_and_face_shortest_repeat_degrees": 35.4, "k_mesh": [3, 3, 1], "electron_barrier_with_HSE06_edges_eV": 0.51, "ceramic_HSE06_gap_on_its_mesh_eV": 3.94, "barrier_range_over_the_middle_atoms_eV": 0.42, "barrier_definition": "The bulk's HSE06 conduction edge, lined up on the electrostatic potential at the slab's middle atoms, less the slab's r²SCAN+rVV10 Fermi level. The range is the span of those atoms' line-ups. That span is between single sites of a thin, relaxed slab, and isn't the mean's error. In 173 test designs the innermost atoms alone moved the mean by at most about 0.25 eV.", "bulk_HSE06_and_r2SCAN_edges_seconds_on_16_CPUs": 83, "crystals": ["CaTiO₃ is indexed in Pnma, with a = 5.435 Å, b = 7.608 Å, c = 5.350 Å, as DFT relaxed it. It started from the Crystallography Open Database's entry 1567488, which PET-MAD relaxed first."], "structure_relaxed_by_PET_MAD": {"cell_angstrom": [[-7.608, 5.35, 0.0], [-7.608, -5.35, 0.0], [0.0, 0.0, 29.238]], "elements": ["O", "O", "O", "O", "Ca", "Ca", "O", "O", "Ti", "Ti", "Ti", "Ti", "O", "O", "Ca", "Ca", "O", "O", "O", "O", "O", "O", "O", "O", "Ca", "Ca", "O", "O", "Ti", "Ti", "Ti", "Ti", "O", "O", "Ca", "Ca", "O", "O", "O", "O", "O", "O", "O", "O", "Ca", "Ca", "O", "O", "Ti", "Ti", "Ti", "Ti", "O", "O", "Ca", "Ca", "O", "O", "O", "O", "O", "O", "O", "O", "Ca", "Ca", "O", "O", "Ti", "Ti", "Ti", "Ti", "O", "O", "Ca", "Ca", "O", "O", "O", "O", "Au", "Au", "Au", "Au", "Au", "Au", "Au", "Au", "Au", "Au", "Au", "Au", "Au", "Au", "Au", "Au", "Au", "Au", "Au", "Au", "Au", "Au", "Au", "Au", "Au", "Au", "Au", "Au", "Au", "Au", "Au", "Au", "Au", "Au", "Au", "Au"], "positions_angstrom": [[-3.908, 1.726, 5.5], [-11.515, 1.726, 5.5], [-7.503, 1.726, 5.5], [-7.503, -3.624, 5.5], [-9.509, -2.67, 6.242], [-9.509, 2.681, 6.242], [-13.313, -0.363, 6.15], [-5.705, -0.363, 6.15], [-7.523, -5.093, 6.456], [-7.523, 0.257, 6.456], [-3.887, 0.257, 6.456], [-11.495, 0.257, 6.456], [-1.902, 0.121, 6.401], [-9.509, 0.121, 6.401], [-5.705, 2.774, 6.592], [-5.705, -2.576, 6.592], [-11.18, -1.61, 7.515], [-3.572, -1.61, 7.515], [-7.838, -1.61, 7.515], [-7.838, 3.74, 7.515], [-4.096, 1.06, 8.074], [-11.704, 1.06, 8.074], [-7.314, 1.06, 8.074], [-7.314, -4.29, 8.074], [-9.51, -0.012, 8.905], [-1.902, -0.012, 8.905], [-5.706, 3.09, 9.055], [-5.706, -2.26, 9.055], [-7.613, -2.542, 9.106], [-7.613, 2.808, 9.106], [-11.406, -2.542, 9.106], [-3.799, -2.542, 9.106], [-9.509, -3.068, 9.19], [-9.509, 2.283, 9.19], [-5.706, 0.095, 9.478], [-13.313, 0.095, 9.478], [-11.104, -1.117, 10.292], [-3.496, -1.117, 10.292], [-7.916, -1.117, 10.292], [-7.916, 4.233, 10.292], [-4.088, 1.559, 10.806], [-11.696, 1.558, 10.804], [-7.324, 1.558, 10.806], [-7.322, -3.793, 10.806], [-9.51, -2.6, 11.543], [-9.516, 2.744, 11.548], [-13.315, -0.394, 11.822], [-5.705, -0.393, 11.814], [-7.604, -5.239, 11.948], [-7.598, 0.113, 11.954], [-3.816, 0.111, 11.956], [-11.422, 0.114, 11.955], [-1.902, 0.391, 12.044], [-9.508, 0.384, 12.046], [-5.708, 2.682, 12.092], [-5.698, -2.665, 12.099], [-11.114, -1.663, 12.968], [-3.522, -1.664, 12.961], [-7.889, -1.674, 12.963], [-7.901, 3.684, 12.956], [-4.062, 0.993, 13.598], [-11.671, 0.992, 13.59], [-7.349, 0.982, 13.598], [-7.362, -4.36, 13.6], [-9.519, 0.016, 14.499], [-1.898, 0.044, 14.506], [-5.713, 2.876, 14.525], [-5.701, -2.496, 14.56], [-7.668, -2.534, 14.534], [-7.68, 2.817, 14.526], [-11.351, -2.529, 14.535], [-3.726, -2.517, 14.547], [-9.511, -3.081, 14.823], [-9.515, 2.242, 14.79], [-5.702, -0.058, 15.01], [-13.327, -0.056, 14.964], [-11.284, -1.076, 15.606], [-3.64, -1.062, 15.598], [-7.751, -1.073, 15.596], [-7.794, 4.258, 15.606], [-10.302, 1.268, 17.807], [-12.715, 2.884, 17.816], [-14.482, 0.71, 17.818], [-16.068, -1.856, 17.762], [-15.474, 4.965, 17.738], [-16.939, 2.298, 17.782], [-18.833, 0.14, 17.725], [-12.06, -1.103, 17.78], [-21.228, 1.808, 17.708], [-8.132, 1.508, 19.73], [-10.631, 3.362, 19.684], [-12.34, 0.903, 19.776], [-14.029, -1.462, 19.728], [-13.235, 5.064, 19.688], [-14.916, 2.773, 19.703], [-16.589, 0.29, 19.699], [-17.45, 4.452, 19.694], [-19.117, 2.105, 19.683], [-10.235, 1.215, 21.688], [-12.771, 2.998, 21.688], [-14.461, 0.62, 21.688], [-16.152, -1.758, 21.688], [-15.307, 4.782, 21.688], [-16.997, 2.404, 21.688], [-18.688, 0.026, 21.688], [-11.925, -1.163, 21.688], [-21.224, 1.809, 21.688], [-8.121, 1.512, 23.738], [-10.657, 3.295, 23.738], [-12.348, 0.918, 23.738], [-14.039, -1.46, 23.738], [-13.193, 5.079, 23.738], [-14.884, 2.701, 23.738], [-16.575, 0.323, 23.738], [-17.42, 4.484, 23.738], [-19.11, 2.106, 23.738]]}, "structure_relaxed_by_DFT": {"cell_angstrom": [[-7.608, 5.35, 0.0], [-7.608, -5.35, 0.0], [0.0, 0.0, 29.238]], "elements": ["O", "O", "O", "O", "Ca", "Ca", "O", "O", "Ti", "Ti", "Ti", "Ti", "O", "O", "Ca", "Ca", "O", "O", "O", "O", "O", "O", "O", "O", "Ca", "Ca", "O", "O", "Ti", "Ti", "Ti", "Ti", "O", "O", "Ca", "Ca", "O", "O", "O", "O", "O", "O", "O", "O", "Ca", "Ca", "O", "O", "Ti", "Ti", "Ti", "Ti", "O", "O", "Ca", "Ca", "O", "O", "O", "O", "O", "O", "O", "O", "Ca", "Ca", "O", "O", "Ti", "Ti", "Ti", "Ti", "O", "O", "Ca", "Ca", "O", "O", "O", "O", "Au", "Au", "Au", "Au", "Au", "Au", "Au", "Au", "Au", "Au", "Au", "Au", "Au", "Au", "Au", "Au", "Au", "Au", "Au", "Au", "Au", "Au", "Au", "Au", "Au", "Au", "Au", "Au", "Au", "Au", "Au", "Au", "Au", "Au", "Au", "Au"], "positions_angstrom": [[-3.908, 1.726, 5.5], [-11.515, 1.726, 5.5], [-7.503, 1.726, 5.5], [-7.503, -3.624, 5.5], [-9.509, -2.67, 6.242], [-9.509, 2.681, 6.242], [-13.313, -0.363, 6.15], [-5.705, -0.363, 6.15], [-7.523, -5.093, 6.456], [-7.523, 0.257, 6.456], [-3.887, 0.257, 6.456], [-11.495, 0.257, 6.456], [-1.902, 0.121, 6.401], [-9.509, 0.121, 6.401], [-5.705, 2.774, 6.592], [-5.705, -2.576, 6.592], [-11.18, -1.61, 7.515], [-3.572, -1.61, 7.515], [-7.838, -1.61, 7.515], [-7.838, 3.74, 7.515], [-4.096, 1.06, 8.074], [-11.704, 1.06, 8.074], [-7.314, 1.06, 8.074], [-7.314, -4.29, 8.074], [-9.51, -0.012, 8.905], [-1.902, -0.012, 8.905], [-5.706, 3.09, 9.055], [-5.706, -2.26, 9.055], [-7.613, -2.542, 9.106], [-7.613, 2.808, 9.106], [-11.406, -2.542, 9.106], [-3.799, -2.542, 9.106], [-9.509, -3.068, 9.19], [-9.509, 2.283, 9.19], [-5.706, 0.095, 9.478], [-13.313, 0.095, 9.478], [-11.104, -1.117, 10.292], [-3.496, -1.117, 10.292], [-7.916, -1.117, 10.292], [-7.916, 4.233, 10.292], [-4.1, 1.561, 10.787], [-11.704, 1.563, 10.786], [-7.316, 1.56, 10.788], [-7.313, -3.789, 10.787], [-9.508, -2.599, 11.542], [-9.515, 2.747, 11.554], [-13.316, -0.395, 11.81], [-5.706, -0.403, 11.804], [-7.6, -5.236, 11.941], [-7.594, 0.114, 11.951], [-3.823, 0.115, 11.949], [-11.425, 0.122, 11.949], [-1.904, 0.407, 12.016], [-9.51, 0.398, 12.021], [-5.712, 2.682, 12.104], [-5.697, -2.677, 12.126], [-11.103, -1.646, 12.954], [-3.511, -1.643, 12.956], [-7.903, -1.66, 12.952], [-7.908, 3.704, 12.947], [-4.077, 1.018, 13.574], [-11.687, 1.02, 13.564], [-7.337, 1.002, 13.573], [-7.352, -4.335, 13.575], [-9.524, 0.037, 14.459], [-1.899, 0.066, 14.446], [-5.716, 2.93, 14.493], [-5.702, -2.445, 14.541], [-7.672, -2.509, 14.539], [-7.682, 2.841, 14.534], [-11.357, -2.502, 14.528], [-3.723, -2.486, 14.558], [-9.515, -3.061, 14.813], [-9.517, 2.259, 14.76], [-5.704, -0.046, 14.979], [-13.332, -0.042, 14.932], [-11.286, -1.027, 15.55], [-3.625, -1.005, 15.557], [-7.758, -1.022, 15.538], [-7.819, 4.304, 15.56], [-10.285, 1.26, 17.692], [-12.686, 2.853, 17.706], [-14.459, 0.72, 17.717], [-16.048, -1.892, 17.674], [-15.464, 4.994, 17.662], [-16.928, 2.31, 17.69], [-18.795, 0.153, 17.636], [-12.033, -1.118, 17.71], [-21.206, 1.795, 17.582], [-8.121, 1.51, 19.624], [-10.626, 3.356, 19.553], [-12.324, 0.896, 19.654], [-14.025, -1.465, 19.592], [-13.216, 5.048, 19.536], [-14.903, 2.771, 19.576], [-16.57, 0.284, 19.564], [-17.436, 4.451, 19.564], [-19.111, 2.099, 19.571], [-10.229, 1.208, 21.501], [-12.765, 2.991, 21.501], [-14.455, 0.613, 21.501], [-16.146, -1.765, 21.501], [-15.301, 4.774, 21.501], [-16.991, 2.396, 21.501], [-18.682, 0.018, 21.501], [-11.919, -1.17, 21.501], [-21.218, 1.802, 21.501], [-8.116, 1.505, 23.551], [-10.651, 3.288, 23.551], [-12.342, 0.91, 23.551], [-14.033, -1.468, 23.551], [-13.187, 5.072, 23.551], [-14.878, 2.694, 23.551], [-16.569, 0.316, 23.551], [-17.414, 4.477, 23.551], [-19.104, 2.099, 23.551]]}, "run_times": ["search of a film's placings with PET-MAD (116 atoms): 85 s on 16 vCPUs (AMD EPYC).", "r²SCAN+rVV10 relaxation of a slab, 5 runs (36 to 116 atoms): 75 to 435 s each on 16 vCPUs (AMD EPYC, Intel Xeon).", "r²SCAN+rVV10 levels of a slab (116 atoms): 124 s on 16 vCPUs (AMD EPYC)."]}